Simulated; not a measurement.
{"material": "amorphous La₀.₉Hf₀.₁O₁.₅₅ on InAlAs₂", "family": "amorphous insulators on silicon, germanium and other cubic channels", "design": {"channel": "InAlAs2", "host": "La", "guest": "Hf", "share": 0.1, "nitrogen": 0}, "what": "one cell of amorphous La₀.₉Hf₀.₁O₁.₅₅", "formula": "Hf4La32O56", "method": "Quenched from the melt with the learned potential PET-MAD, which also gave the vibrations, and relaxed with its cell in r²SCAN (our DFT code). The gap with vibrations is from one snapshot, so its difference from the gap at rest is noisy. A gap is at Γ. It passes over one filled level for every 20 anions, and up to as many empty ones that are spread over fewer than ten atoms. The optical permittivity is from r²SCAN in VASP.", "check_against_measurements": {"summary": "This method failed its check, against internal photoemission from one group on 12 channels and photoemission from seven groups on silicon. Between channels, a change in the insulator's conduction edge over the channel's valence edge was 0.68 eV off (root mean square), where 0.5 was allowed and predicting no change gives 0.70. A change of insulator was 0.69 eV off for electrons, against 0.64, and 0.87 for holes, against 0.92. Without silica, both were about twice as far off as predicting no change. Against internal photoemission, the conduction edges of insulators other than silica lay 0.5 eV too low on silicon, on average, and 0.5 eV too high on germanium. Barriers for holes were 0.7 eV too high on average, and Al₂O₃'s and HfO₂'s on silicon 0.9 to 2.3 eV too high. Nine of the alloy channels weren't compared, SiGe among them. The channel's gap, which the barrier for electrons subtracts, is unchecked, as are the density, the permittivity and the bonds.", "properties": {}}, "caveats": ["By our own rule, a cell is partly crystallised if its cations' strongest Bragg peak is over half a perfect crystal's. Glassy ones have 0.15 to 0.4 of it, and some lie between.", "The hybrid's gaps of these glasses can miss those of real films by about 2 eV either way. Silica's is 9.9 eV against a measured 8.9 (Afanas'ev and Stesmans, 2000)."], "quench_ps": 13.8, "partly_crystallised": false, "density_g_cm3": 6.6, "optical_permittivity_zz": 4.319, "gap_ev": {"r2scan": 3.455, "hse06": 4.422, "dielectric_dependent_pbe0": 5.008, "dielectric_dependent_pbe0_with_vibrations": 4.861}, "cations": {"Hf": {"anions_around": 5.5, "median_bond_angstrom": 2.044}, "La": {"anions_around": 6.719, "median_bond_angstrom": 2.491}}, "largest_force_left_ev_angstrom": 0.031, "structure_from_learned_potential": {"lattice_angstrom": [[11.469, 0.0, 0.0], [0.0, 11.469, 0.0], [0.0, 0.0, 11.469]], "sites_fractional": [["O", 0.6883, 0.8382, 0.5391], ["O", 0.9486, 0.7651, 0.8362], ["La", 0.4284, 0.1196, 0.4754], ["La", 0.4061, 0.4192, 0.4064], ["O", 0.3625, 0.9926, 0.7384], ["La", 0.9267, 0.4655, 0.5027], ["La", 0.2011, 0.6018, 0.1493], ["La", 0.0363, 0.7318, 0.3912], ["O", 0.9669, 0.6745, 0.5835], ["O", 0.0679, 0.5347, 0.3465], ["O", 0.9675, 0.6743, 0.1188], ["O", 0.0894, 0.406, 0.125], ["O", 0.8931, 0.3449, 0.3213], ["La", 0.5002, 0.5084, 0.1096], ["La", 0.2158, 0.9353, 0.5888], ["O", 0.266, 0.5327, 0.6405], ["O", 0.4209, 0.8449, 0.5343], ["O", 0.2126, 0.7475, 0.4809], ["O", 0.0581, 0.3079, 0.501], ["La", 0.8868, 0.3546, 0.7978], ["La", 0.0907, 0.639, 0.7364], ["O", 0.5665, 0.0334, 0.99], ["O", 0.4458, 0.7812, 0.8987], ["La", 0.743, 0.9981, 0.8958], ["O", 0.762, 0.5055, 0.7181], ["O", 0.1689, 0.7954, 0.2444], ["O", 0.5588, 0.5146, 0.8953], ["La", 0.1776, 0.0068, 0.2148], ["O", 0.2608, 0.1159, 0.9214], ["O", 0.1157, 0.1155, 0.6609], ["Hf", 0.6636, 0.9366, 0.395], ["O", 0.3572, 0.9416, 0.1181], ["O", 0.0895, 0.2934, 0.8581], ["O", 0.4971, 0.246, 0.3356], ["O", 0.8514, 0.0553, 0.7087], ["La", 0.1331, 0.3173, 0.3097], ["La", 0.2458, 0.312, 0.011], ["O", 0.6059, 0.4443, 0.4774], ["O", 0.5028, 0.6352, 0.6596], ["O", 0.3107, 0.5054, 0.0004], ["La", 0.6341, 0.6434, 0.4668], ["La", 0.8624, 0.8428, 0.6509], ["O", 0.809, 0.9275, 0.3038], ["O", 0.2976, 0.2747, 0.4862], ["La", 0.5785, 0.4172, 0.6933], ["La", 0.3722, 0.8149, 0.3277], ["La", 0.9025, 0.4738, 0.1709], ["O", 0.4798, 0.2843, 0.0285], ["O", 0.5401, 0.2264, 0.6178], ["La", 0.3762, 0.5847, 0.8378], ["Hf", 0.3441, 0.6745, 0.5716], ["La", 0.4667, 0.1287, 0.1613], ["O", 0.0252, 0.458, 0.6904], ["La", 0.8774, 0.0711, 0.1663], ["La", 0.6889, 0.2906, 0.0185], ["La", 0.1944, 0.3273, 0.6622], ["O", 0.3749, 0.3475, 0.7817], ["O", 0.0257, 0.1215, 0.3006], ["La", 0.5253, 0.8296, 0.0736], ["O", 0.6865, 0.2594, 0.8033], ["La", 0.9697, 0.1273, 0.5131], ["La", 0.7316, 0.623, 0.884], ["O", 0.6087, 0.7815, 0.3118], ["La", 0.2799, 0.9027, 0.9155], ["Hf", 0.0047, 0.7971, 0.9975], ["La", 0.7845, 0.7456, 0.2032], ["La", 0.0564, 0.1057, 0.8581], ["O", 0.8188, 0.2779, 0.5855], ["O", 0.6532, 0.6679, 0.0715], ["O", 0.61, 0.0343, 0.7406], ["La", 0.6981, 0.2929, 0.3554], ["O", 0.8285, 0.4469, 0.9681], ["O", 0.4271, 0.6268, 0.4219], ["La", 0.4516, 0.1604, 0.8277], ["O", 0.709, 0.8141, 0.8048], ["O", 0.26, 0.1905, 0.1831], ["O", 0.821, 0.6188, 0.359], ["O", 0.8715, 0.1538, 0.9726], ["Hf", 0.7027, 0.1548, 0.6478], ["O", 0.1594, 0.7211, 0.9535], ["O", 0.0836, 0.9536, 0.014], ["O", 0.5133, 0.9934, 0.3251], ["O", 0.2698, 0.9995, 0.4016], ["O", 0.7044, 0.1639, 0.1855], ["O", 0.4037, 0.6875, 0.155], ["O", 0.6941, 0.0918, 0.4783], ["La", 0.524, 0.8539, 0.7106], ["O", 0.6774, 0.4162, 0.1824], ["O", 0.8479, 0.8856, 0.0517], ["O", 0.0111, 0.9178, 0.5286], ["O", 0.323, 0.4479, 0.234], ["O", 0.2659, 0.7599, 0.7194]]}, "structure_after_r2scan": {"lattice_angstrom": [[11.529, -0.049, 0.112], [-0.049, 11.557, -0.099], [0.112, -0.099, 11.435]], "sites_fractional": [["O", 0.6863, 0.8383, 0.5384], ["O", 0.9572, 0.782, 0.8304], ["La", 0.4293, 0.1224, 0.4768], ["La", 0.4071, 0.4173, 0.4], ["O", 0.3635, 0.9925, 0.7382], ["La", 0.923, 0.4635, 0.5103], ["La", 0.1999, 0.6028, 0.1466], ["La", 0.0355, 0.7307, 0.3919], ["O", 0.9621, 0.672, 0.5837], ["O", 0.0637, 0.5359, 0.343], ["O", 0.9653, 0.6772, 0.1163], ["O", 0.0868, 0.4049, 0.1244], ["O", 0.8914, 0.3472, 0.3208], ["La", 0.4995, 0.511, 0.1056], ["La", 0.2175, 0.9331, 0.5896], ["O", 0.2688, 0.5329, 0.6419], ["O", 0.4209, 0.8411, 0.5335], ["O", 0.2106, 0.7426, 0.4863], ["O", 0.0574, 0.3104, 0.5026], ["La", 0.8899, 0.3528, 0.8033], ["La", 0.0916, 0.6449, 0.7318], ["O", 0.5709, 0.0312, 0.994], ["O", 0.4456, 0.7821, 0.8993], ["La", 0.7447, 0.9976, 0.8946], ["O", 0.7656, 0.5028, 0.7161], ["O", 0.1718, 0.7937, 0.2469], ["O", 0.5583, 0.5164, 0.8917], ["La", 0.1786, 0.006, 0.2193], ["O", 0.2597, 0.1143, 0.925], ["O", 0.1184, 0.1146, 0.6601], ["Hf", 0.6603, 0.9356, 0.3954], ["O", 0.3578, 0.9403, 0.1178], ["O", 0.0902, 0.2897, 0.8587], ["O", 0.4977, 0.2442, 0.3355], ["O", 0.8502, 0.0556, 0.7024], ["La", 0.129, 0.3203, 0.3073], ["La", 0.248, 0.3126, 0.0106], ["O", 0.6075, 0.4443, 0.4789], ["O", 0.5024, 0.6361, 0.657], ["O", 0.3099, 0.5058, 0.9982], ["La", 0.633, 0.6434, 0.4641], ["La", 0.8617, 0.8426, 0.6479], ["O", 0.8048, 0.9303, 0.302], ["O", 0.3006, 0.2776, 0.4877], ["La", 0.5834, 0.4156, 0.6926], ["La", 0.3731, 0.8137, 0.3277], ["La", 0.9022, 0.4776, 0.1749], ["O", 0.4802, 0.2806, 0.0265], ["O", 0.5407, 0.2238, 0.6233], ["La", 0.3753, 0.5861, 0.8357], ["Hf", 0.3453, 0.6735, 0.5704], ["La", 0.4641, 0.127, 0.1607], ["O", 0.0265, 0.4611, 0.6973], ["La", 0.8775, 0.0718, 0.1653], ["La", 0.6881, 0.2903, 0.022], ["La", 0.1949, 0.3297, 0.6644], ["O", 0.3687, 0.3433, 0.7859], ["O", 0.0245, 0.1205, 0.3005], ["La", 0.5275, 0.8297, 0.0716], ["O", 0.6888, 0.2599, 0.8045], ["La", 0.9741, 0.1253, 0.5149], ["La", 0.7317, 0.6226, 0.8815], ["O", 0.6072, 0.7815, 0.311], ["La", 0.2806, 0.9011, 0.9173], ["Hf", 0.0046, 0.8, 0.9967], ["La", 0.7838, 0.7477, 0.202], ["La", 0.0609, 0.1042, 0.8598], ["O", 0.818, 0.2765, 0.5844], ["O", 0.6535, 0.6683, 0.0698], ["O", 0.6116, 0.0344, 0.7426], ["La", 0.6977, 0.2915, 0.3567], ["O", 0.827, 0.4491, 0.9696], ["O", 0.4268, 0.624, 0.4192], ["La", 0.4515, 0.1606, 0.8273], ["O", 0.7091, 0.8126, 0.8046], ["O", 0.2595, 0.1893, 0.1849], ["O", 0.819, 0.6223, 0.3559], ["O", 0.8738, 0.1521, 0.9702], ["Hf", 0.7038, 0.1534, 0.6487], ["O", 0.1573, 0.7214, 0.9518], ["O", 0.0836, 0.9537, 0.0215], ["O", 0.5131, 0.9925, 0.3242], ["O", 0.2713, 0.9982, 0.4052], ["O", 0.7082, 0.1669, 0.1837], ["O", 0.4032, 0.6863, 0.1538], ["O", 0.6882, 0.0913, 0.4786], ["La", 0.5245, 0.8544, 0.7097], ["O", 0.6693, 0.4173, 0.1868], ["O", 0.847, 0.8854, 0.0498], ["O", 0.0129, 0.9159, 0.527], ["O", 0.3187, 0.4468, 0.2308], ["O", 0.2697, 0.7608, 0.7213]]}, "run_times": ["r²SCAN and HSE06 on the channel's crystal in our DFT code (8 atoms): 322 s on 16 vCPUs (Intel Xeon).", "melt, quench and vibrations of the glass with PET-MAD, 6 runs (92 atoms): 702 to 2,034 s each on 4 vCPUs (AMD EPYC, Intel Xeon).", "r²SCAN relaxation of the glass in our DFT code, 6 runs (92 atoms): 170 to 773 s each on 16 vCPUs (AMD EPYC, Intel Xeon).", "levels of the glass in our DFT code, once with HSE06 and twice with dielectric-dependent PBE0, 6 runs (92 atoms): 469 to 843 s each on 16 vCPUs (AMD EPYC, Intel Xeon).", "melt and quench of the insulator on the channel with PET-MAD, 10 runs (225 atoms): 493 to 1,191 s each on 16 vCPUs (AMD EPYC, Intel Xeon).", "r²SCAN relaxation of the stack in our DFT code, 10 runs (225 atoms): 322 to 785 s each on 16 vCPUs (AMD EPYC, Intel Xeon)."]}